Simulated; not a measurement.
{"formula": "Pt12ZnIn3", "space_group": "P4/mmm", "property": "electric field gradients and quadrupole couplings", "method": {"name": "r²SCAN", "program": "dft", "known_error": "These runs use's own PAW data, which differ from the ground state's."}, "notes": ["The gradients are for atoms at rest. Vzz is the tensor's principal value of largest size. A coupling is the size of eQVzz/h, for the isotope's tabulated quadrupole moment Q (Stone, IAEA, INDC(NDS)-0833, 2021). A site's number counts its element's sites in the structure's order.", "Spin–orbit coupling is left out, which can move the gradients at and beside Pt and In. In our tests it moved some heavy elements' by next to nothing, and Bi's in Bi₂Se₃ by over half."], "caution": "Some of these results are doubtful; see the notes after them.", "structure": {"cell": {"a": 3.991, "c": 15.894}, "sites": [["Pt", "1a", 0, 0, 0], ["Pt", "1b", 0, 0, 0.5], ["Pt", "2g", 0, 0, 0.246], ["Pt", "4i", 0, 0.5, 0.118], ["Pt", "4i", 0, 0.5, 0.3728], ["Zn", "1c", 0.5, 0.5, 0], ["In", "1d", 0.5, 0.5, 0.5], ["In", "2h", 0.5, 0.5, 0.2451]], "relaxed_in": "r²SCAN", "starting_structure": "a calculated one from the Alexandria database"}, "values": {"sites": {"Pt1": {"Vzz_1e21_V_per_m2": -5.65, "asymmetry": 0.0, "Vzz_axis": "along c"}, "Pt2": {"Vzz_1e21_V_per_m2": -9.87, "asymmetry": 0.0, "Vzz_axis": "along c"}, "Pt3": {"Vzz_1e21_V_per_m2": -10.0, "asymmetry": 0.0, "Vzz_axis": "along c"}, "Pt4": {"Vzz_1e21_V_per_m2": -8.44, "asymmetry": 0.01, "Vzz_axis": "at right angles to c"}, "Pt5": {"Vzz_1e21_V_per_m2": -10.2, "asymmetry": 0.09, "Vzz_axis": "at right angles to c"}, "Zn": {"Vzz_1e21_V_per_m2": -0.15, "asymmetry": 0.0, "isotope": "67Zn", "quadrupole_coupling_size_MHz": 0.444, "highest_NQR_line_MHz": 0.133}, "In1": {"Vzz_1e21_V_per_m2": null}, "In2": {"Vzz_1e21_V_per_m2": 0.4, "asymmetry": 0.0, "isotope": "115In", "quadrupole_coupling_size_MHz": 7.43, "highest_NQR_line_MHz": 1.24}}}, "ground_state": {"method": "r²SCAN", "program": "dft", "energy_above_hull_meV_per_atom": 4, "magnetic_order": "none"}, "notes_on_the_results": {"notes": ["In 10²¹ V/m², Vzz comes out as +0.25 (asymmetry 0.00) at In1. That isn't given as a value, since it changes much with the k-points.", "At Pt1, a coarser mesh of k-points changes the gradient by 6%.", "At Pt5, a coarser mesh of k-points changes the gradient by 5%.", "By Löwdin's projections in the DFT code, Pt2's d orbitals hold 9.02 electrons, and dxy + dx²−y² − (dxz + dyz)/2 − dz² is +0.06, with z along the axis of Vzz; Pt3's d orbitals hold 9.03 electrons, and dxy + dx²−y² − (dxz + dyz)/2 − dz² is +0.06, with z along the axis of Vzz; Pt5's d orbitals hold 9.02 electrons, and dxy + dx²−y² − (dxz + dyz)/2 − dz² is +0.06, with z along the axis of Vzz. These counts move charge from anions to cations, so they compare only between sites with like neighbours, and to about 0.03 electron. A positive imbalance makes Vzz more positive, but uneven p orbitals, which aren't counted, often outweigh it.", "The gradient at Pt1, Pt2, Pt3, Pt4 and Pt5 is what is left of large parts that cancel.", "At Zn and In2, a coarser mesh of k-points may change the gradient by up to a quarter, or by 0.04 × 10²¹ V/m² where it is small.", "We haven't compared a gradient at Pt1, Pt2, Pt3, Pt4 and Pt5 with measurement, so the known error doesn't cover it."]}, "run_times": {"this_property": ["r²SCAN single point with electric field gradients (16 atoms, 726 k-points): 2.2 min on 4 vCPUs (Intel Xeon).", "r²SCAN single point with electric field gradients on a coarser k-mesh as a check (16 atoms, 392 k-points): 76 s on 4 vCPUs (Intel Xeon).", "r²SCAN single point (16 atoms, 864 k-points): 22 s on 16 vCPUs (AMD EPYC).", "Together these used 20 vCPU-minutes."]}}